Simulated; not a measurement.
{"formula": "Ca2IrInC", "space_group": "P4/mmm", "property": "plasma frequency and Fermi velocity", "method": {"name": "r²SCAN", "program": "The DFT code and BoltzTraP2 26.3.1", "known_error": "In our tests on 28 metals, its plasma frequencies missed the measured ones by 13% in the median and were mostly too high, most of all in the magnets Fe and FeSn, at 1.7 and 2.6 times the measured."}, "notes": ["BoltzTraP2 interpolated the bands from 195 irreducible k-points. The sums over the Fermi surface are at 300 K, without spin–orbit coupling. The plasma frequency is Drude's, unscreened. All electrons are taken to have one mean free path λ, which isn't calculated. Correlations that make electrons heavier are left out."], "structure": {"cell": {"a": 5.136, "c": 3.871}, "sites": [["Ca", "2e", 0, 0.5, 0.5], ["Ir", "1a", 0, 0, 0], ["In", "1c", 0.5, 0.5, 0], ["C", "1b", 0, 0, 0.5]], "relaxed_in": "r²SCAN", "starting_structure": "a calculated one from the Alexandria database"}, "values": {"plasma_frequency_eV": 4.22, "rms_fermi_velocity_1e5_m_per_s": 7.7, "resistivity_times_mean_free_path_1e-16_ohm_m2": 21.6, "lowest_plasma_frequency_eV": 3.87, "highest_plasma_frequency_eV": 4.38, "resistivity_times_mean_free_path_along_best_axis_1e-16_ohm_m2": 20.4, "resistivity_times_mean_free_path_along_worst_axis_1e-16_ohm_m2": 24.6}, "ground_state": {"method": "r²SCAN", "program": "dft", "energy_above_hull_meV_per_atom": 47, "magnetic_order": "none"}, "notes_on_the_results": {"notes": ["The plasma frequency is 4.38 eV in the ab plane and 3.87 along c, with a root mean square of 4.22. On their own k-mesh, these sums have 0.23 states per eV and atom at the Fermi level.", "The resistivity times λ is 20.4 × 10⁻¹⁶ Ω m² in the ab plane and 24.6 along c, with a harmonic mean of 21.6."]}, "run_times": {"this_property": ["r²SCAN single point with band energies, 3 runs (5 atoms, 432 k-points): from 13 s (bands at 320 k-points) to 16 s (bands at 80 k-points) on 4 vCPUs (AMD EPYC), summing to 43 s.", "BoltzTraP2, band interpolation and Boltzmann transport, 2 runs (5 atoms, 4 bands): 8 s (80 irreducible k-points) and 8 s (195 irreducible k-points) on 4 vCPUs (AMD EPYC).", "Together these used 3.9 vCPU-minutes."]}}